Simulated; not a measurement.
{"title": "The binding of Mn–H pairs in Mo", "host": {"structure": "body-centred cubic", "space_group": "Im-3m (229)", "sites_in_the_supercell": 108, "its_shortest_side_Å": 13.4}, "method": "Plane-wave PAW DFT in VASP 6.6.1, at 0 K and with no zero-point energy, in one periodic supercell of the ideal crystal. The learned potential PET-MAD proposed starts, and r²SCAN relaxed them. PBEsol and RPBE are single points on those structures, scaled to each one's own volume, and might themselves prefer others. All three share r²SCAN's corrections for a denser k-mesh and for elastic images. Relaxations were at a fixed lattice, at 420 eV on a 2×2×2 Γ-centred mesh. The pairs' began shaken, and any symmetry that they nearly ended with was then made exact. The guests' values are from final single points at 500 eV, on a 3×3×3 Γ-centred mesh, with Gaussian smearing of 0.2 eV extrapolated to none. The denser mesh is 5×5×5 Γ-centred, with r²SCAN's density held, so VASP warns of its stress and forces, which aren't used. The potential relaxed 38 placings of the pair, and r²SCAN 3 of those: the nearest few, and the potential's lowest. So a lower form, or a bound one further apart, can have been missed. Sites are compared without the correction for images, with a replaced atom going to the bulk. Alone, Mn was relaxed with spin. The pairs were relaxed with spin, from one set of starting moments. A run with spin began with a few cycles of PBEsol+U, which aren't meant to converge, so that its moments started full. No value has a U.", "definitions": "A binding energy is the total energy of the two lone guests' cells, less that of the pair's cell and the perfect one, so it's positive where they attract. It's corrected for each cell's elastic energy with its periodic images, by point dipoles in an anisotropic continuum, from r²SCAN's stresses and stiffness in all three methods. Each guest is on the site that r²SCAN found lowest for it alone, of those listed as tried, and may shift in a pair. Only the lowest place of each sort is given, and another, such as a second kind of void, can lie within 0.03 eV. The host lacks only the atoms that the guests replace. No further vacancy, antisite or third guest takes part, and nothing precipitates, though any of those may lie far lower. Spins are collinear, with no spin–orbit coupling. A relaxation volume is that by which the free crystal would swell, and a moment is that in the atom's own sphere. A guest's neighbours are the host's atoms up to 0.35 Å beyond its nearest. A lone guest's offset of under 0.1 Å from its site may only be left from a shaken start.", "lab_check": "Pairs of a substitutional and an interstitial guest missed our mark against measurements. For O with Ti, V and Ta in Nb, r²SCAN binds too weakly by 0.19, 0.14 and 0.24 eV (27, 25 and 80%), so its mean error is 37% of their mean binding, where the mark was 30%. The signs and the order are right. Those measurements (Lauf and Altstetter, Acta Metall. 27, 1979) rest on a model of trapping in alloys of a few per cent. No other host, and no interstitial but O, was checked.", "known_errors": "The cell's size is probably the largest error. Going from 108 to 256 atoms moved r²SCAN's binding energy of the closest pair by 0.004 eV (2%) for Al–Al in Cu and 0.005 (10%) for Cu–Cu in Al, but by 0.08 (48%) for Ti–O in Al, whose greatest fell by 0.06 (60%). So one of under about 0.1 eV may be the cell's, even where the methods agree. Relaxing at the coarser settings can leave 0.02 eV, which is 20% of a weak binding of 0.1 eV. In five cases, denser meshes moved r²SCAN's by up to 0.024 eV (at most 14% of a case's largest), and the other two methods', with the shared correction, by up to 0.04 (at most 42%). In two, a higher cutoff with harder datasets moved them by up to 0.008 eV (5%). Those tests moved a lone guest's relaxation volume by up to 1.3 Å³ (20%). A harder search with the same potential, from another seed, found no lower pair in 6 of 6 cases. All these tests were in Al or Cu, but for one of the self-consistent mesh in Mo. Halving the smearing moves a binding energy by 0.005 eV on average (5% of a weak one), and by up to 0.025. No second code has repeated these values.", "host's_volume_per_atom_Å³": {"r²SCAN": 15.7, "PBEsol": 15.36, "RPBE": 16.04}, "lone_guests_in_r²SCAN": {"Mn": {"site": "in place of Mo", "neighbours_Å": "8 Mo at 2.75", "off_its_site_Å": 0.0, "Bader_charge": 0.26, "moment_μB": 3.44, "relaxation_volume_Å³": -1.6, "principal_elastic_dipoles_eV": [-2.8, -2.8, -2.8]}, "H": {"site": "between the sites", "other_sites_tried_eV_above_it": {"off-centre in a vacancy of Mo": 2.04}, "neighbours_Å": "4 Mo at 1.84", "Bader_charge": -0.53, "relaxation_volume_Å³": 3.1, "principal_elastic_dipoles_eV": [4.8, 5.4, 5.4]}}, "pairs": [{"distance_Å": 1.75, "binding_energy_eV": {"r²SCAN": 0.276, "PBEsol": 0.298, "RPBE": 0.264}, "of_which_the_corrections_eV": {"for_images": -0.003, "to_the_densest_mesh": 0.002}, "r²SCAN": {"shared_neighbours": 2, "change_in_relaxation_volume_Å³": -0.4, "host's_largest_move_Å": 0.05, "Mn": {"neighbours_Å": "2 Mo at 2.66, 2 Mo at 2.72, 2 Mo at 2.81, 2 Mo at 2.88, 1 Mo at 3.01", "off_its_site_Å": 0.14, "Bader_charge": 0.3, "moment_μB": 3.38}, "H": {"neighbours_Å": "3 Mo at 1.87", "Bader_charge": -0.52, "moment_μB": -0.01}}}, {"distance_Å": 2.8, "binding_energy_eV": {"r²SCAN": 0.113, "PBEsol": 0.059, "RPBE": 0.082}, "of_which_the_corrections_eV": {"for_images": -0.003, "to_the_densest_mesh": 0.007}, "r²SCAN": {"shared_neighbours": 2, "change_in_relaxation_volume_Å³": 0.2, "host's_largest_move_Å": 0.09, "Mn": {"neighbours_Å": "2 Mo at 2.74, 2 Mo at 2.75, 2 Mo at 2.76, 2 Mo at 2.79", "off_its_site_Å": 0.02, "Bader_charge": 0.28, "moment_μB": 3.51}, "H": {"neighbours_Å": "2 Mo at 1.82, 1 Mo at 1.84, 1 Mo at 1.87", "Bader_charge": -0.54, "moment_μB": 0.0}}}, {"distance_Å": 3.62, "binding_energy_eV": {"r²SCAN": 0.041, "PBEsol": 0.021, "RPBE": 0.028}, "of_which_the_corrections_eV": {"for_images": -0.003, "to_the_densest_mesh": 0.005}, "r²SCAN": {"shared_neighbours": 1, "change_in_relaxation_volume_Å³": 0.1, "host's_largest_move_Å": 0.09, "Mn": {"neighbours_Å": "1 Mo at 2.73, 5 Mo at 2.75, 1 Mo at 2.76, 1 Mo at 2.77", "off_its_site_Å": 0.02, "Bader_charge": 0.27, "moment_μB": 3.46}, "H": {"neighbours_Å": "2 Mo at 1.83, 2 Mo at 1.84", "Bader_charge": -0.53, "moment_μB": 0.0}}}], "greatest_binding_energy_of_these_eV": {"r²SCAN": 0.276, "PBEsol": 0.298, "RPBE": 0.264}, "the_methods'_agreement": {"the_closest_form": "attracts in r²SCAN, PBEsol and RPBE", "each_method's_lowest_form": "attracts in r²SCAN, PBEsol and RPBE", "methods_that_prefer_another_form_than_r²SCAN's_by_over_0.02_eV": "none"}, "pairing_constant": {"about": "The number of pairs over the product of the lone guests' numbers, all three counted per host atom, in a dilute solution at equilibrium. It's summed over the listed forms that bind, each by its number of orientations, and has no vibrational or magnetic entropy, so it's good only to an order of magnitude at best. It's less sure where a lone guest rattles on its site, as F does in Cu, whose 24 orientations could as well count as one. The guests may not move fast enough to reach it.", "log10_at_100_°C": {"r²SCAN": 4.3, "PBEsol": 4.6, "RPBE": 4.2}, "log10_at_400_°C": {"r²SCAN": 2.7, "PBEsol": 2.8, "RPBE": 2.6}}, "atoms_near_r²SCAN's_lowest_pair_Å": "Mn 0.00 0.00 0.00; H 0.00 -1.59 0.72; Mo 0.00 -3.33 0.03; Mo -1.61 -1.71 1.66; Mo 1.61 -1.71 1.66; Mo -1.60 1.47 -1.54; Mo 1.60 1.47 -1.54; Mo 1.59 1.46 1.65; Mo -1.59 1.46 1.65; Mo 1.59 -1.72 -1.54; Mo -1.59 -1.72 -1.54; Mo 0.00 -0.11 3.19; Mo 0.00 3.01 0.05; Mo 0.00 -3.29 3.22; Mo 0.00 -0.13 -3.07; Mo 3.12 -0.12 0.05; Mo -3.12 -0.12 0.05", "doubts": ["Some of these results are doubtful; see the notes after them."], "notes_on_the_results": {"doubts": ["The methods' moments differ by over 1 μB in the lone Mn. r²SCAN tends to overstate moments in metals, but any of them may also have missed its lowest state.", "In the lone Mn, the pair at 1.75 Å, the pair at 2.80 Å and the pair at 3.62 Å, r²SCAN magnetises the host throughout the cell, which may be its error, and which a larger cell would change."]}, "run_times": ["a reference's energy against its size, by r²SCAN in VASP (1 atoms): 62 s on 32 vCPUs (AMD EPYC).", "a reference's energy against its size, by PBEsol in VASP (1 atoms): 46 s on 32 vCPUs (AMD EPYC).", "a reference's energy against its size, by RPBE in VASP (1 atoms): 48 s on 32 vCPUs (AMD EPYC).", "a relaxation by r²SCAN at the quick settings, in VASP, 9 runs (108 to 109 atoms): 2,053 to 35,904 s each on 32 vCPUs (AMD EPYC, Intel Xeon).", "the strained host, for its stiffness, by r²SCAN in VASP, 6 runs (1 atoms): 311 to 1,766 s each on 32 vCPUs (AMD EPYC).", "tests of the perfect cell for a distortion and a moment, by r²SCAN in VASP (108 atoms): 12,443 s on 32 vCPUs (AMD EPYC).", "a single point by r²SCAN at the final settings, and on a denser mesh with its density held, in VASP, 7 runs (108 to 109 atoms): 4,574 to 41,618 s each on 32 vCPUs (AMD EPYC).", "a search with the learned potential PET-MAD, 6 runs: 40 to 110 s each on 8 vCPUs (AMD EPYC, Intel Xeon).", "a single point by PBEsol at the final settings, in VASP, 6 runs (108 to 109 atoms): 833 to 13,809 s each on 32 vCPUs (AMD EPYC, Intel Xeon).", "a single point by RPBE at the final settings, in VASP, 6 runs (108 to 109 atoms): 1,136 to 15,007 s each on 32 vCPUs (AMD EPYC)."]}